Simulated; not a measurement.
{"formula": "ZrTi2InB", "space_group": "P4/mmm", "property": "relaxed structure and formation energy", "method": {"name": "r²SCAN", "program": "dft", "known_error": "On alloys and other crystals with few anions or none in our tests, it missed measured formation enthalpies by 0.05 eV per atom and volumes by 1.5% on average. Its competing phases and elements may have used any of our builds. Put on one zero, their energies agreed within 0.13 meV per atom in nine of ten, but about one magnetic run in fifty ended in another state."}, "notes": ["A learned potential took the relaxation's first steps, and DFT finished it. No distortion of lower symmetry was looked for, except any that an order of spins or orbitals brings, so the crystal may be unstable against one.", "The hull is built from a list of measured and predicted phases of these elements, in the same method. Most of those were relaxed by a learned potential and then loosely by DFT, which in a few left the potential's cell as it was.", "In our tests the cohesive energies of 22 transition metals missed by 0.4 eV per atom on average, and a compound carries its elements' errors in proportion.", "Our list of phases has no other structure of this formula, so none was compared."], "caution": "Some of these results are doubtful; see the notes after them.", "structure": {"cell": {"a": 4.368, "c": 4.601}, "sites": [["Zr", "1a", 0, 0, 0], ["Ti", "2e", 0, 0.5, 0.5], ["In", "1c", 0.5, 0.5, 0], ["B", "1b", 0, 0, 0.5]], "relaxed_in": "r²SCAN", "before_relaxation": {"source": "a calculated one from the Alexandria database", "space_group": "P4/mmm", "cell": {"a": 4.381, "c": 4.612}, "sites": [["Zr", "1a", 0, 0, 0], ["Ti", "2e", 0, 0.5, 0.5], ["In", "1c", 0.5, 0.5, 0], ["B", "1b", 0, 0, 0.5]]}}, "values": {"formation_energy_eV_per_atom": -0.465, "energy_above_hull_meV_per_atom": 73, "cohesive_energy_eV_per_atom": 5.19, "band_gap_eV": 0.0, "states_at_fermi_level_per_eV_per_atom": 0.27, "unenhanced_sommerfeld_coefficient_mJ_per_K2_per_mol_of_atoms": 0.63, "density_g_per_cm3": 5.91, "volume_Å3_per_atom": 17.56, "magnetic_order": "antiferromagnetic", "kind_of_order_is_decided_in_this_method": true, "net_moment_μB_per_formula_unit": 0.0, "dimensions_of_bonding": 3, "is_polar": false, "nearest_neighbours_Å": {"Ti–B": 2.18, "Zr–B": 2.3, "Zr–In": 3.09}, "neighbours": {"Zr": "2 B at 2.30 Å (180° apart), 4 In at 3.09 Å and 8 Ti at 3.17 Å", "Ti": "2 B at 2.18 Å (180° apart), 4 Ti at 3.09 Å, 4 Zr at 3.17 Å and 4 In at 3.17 Å", "In": "4 Zr at 3.09 Å and 8 Ti at 3.17 Å [cuboctahedron]", "B": "4 Ti at 2.18 Å and 2 Zr at 2.30 Å [BTi₄Zr₂ octahedron]"}, "lowest_mixture_of_other_formulas": [{"formula": "TiB", "space_group": "Pnma", "share_of_atoms": 0.4, "formation_energy_eV_per_atom": -0.893, "structure_is_from": "the Materials Project"}, {"formula": "Ti3In", "space_group": "I4/mmm", "share_of_atoms": 0.267, "formation_energy_eV_per_atom": -0.197, "structure_is_from": "the Materials Project"}, {"formula": "Zr5In3", "space_group": "I4/mcm", "share_of_atoms": 0.267, "formation_energy_eV_per_atom": -0.375, "structure_is_by_analogy": true}, {"formula": "ZrIn", "space_group": "P4/mmm", "share_of_atoms": 0.067, "formation_energy_eV_per_atom": -0.434, "structure_is_from": "the Materials Project"}], "energy_above_that_mixture_meV_per_atom": 73}, "notes_on_the_results": {"notes": ["The states at the Fermi level are averaged over about 0.1 eV. Its bands overlap so little that this average may be what gives it most of them, so they and the Sommerfeld coefficient are only rough.", "The formation energy is relative to ω-Zr (lower in r²SCAN than its usual form), ω-Ti (lower in r²SCAN than its usual form), tetragonal In and α-rhombohedral B.", "Only some starts reach its moments, and DFT often gives such a metal moments that the real one lacks, so this one's may not be real.", "In its magnetic order, a distortion strains the crystal by up to 0.3%, which is averaged out in the structure that is given.", "It has no gap, as the valence and conduction bands overlap, by at least 0.13 eV."]}, "run_times": {"relaxation_and_ground_state": ["The learned potential PET-MAD, first guess at the structure, which DFT may not use (5 atoms): 12 s on 4 vCPUs (AMD EPYC).", "r²SCAN single point, 14 runs: from 4 s (5 atoms, 96 k-points, spin-polarised) to 34 s (10 atoms, 196 k-points, spin-polarised, light settings) on 4 vCPUs, summing to 2.6 min.", "r²SCAN relaxation, 2 runs (5 atoms, 432 k-points, spin-polarised, 4 steps): 13 to 19 s each on 4 vCPUs (AMD EPYC).", "r²SCAN relaxation, 3 runs (10 atoms, spin-polarised): from 14 s (6×6×6 k-mesh, 4 steps) to 14 s (8×8×8 k-mesh, 3 steps) on 16 vCPUs (AMD EPYC), summing to 42 s.", "r²SCAN single point with band energies, 3 runs (10 atoms, 8×8×8 k-mesh, spin-polarised): from 17 s (bands at 197 k-points) to 38 s (bands at 681 k-points) on 16 vCPUs (AMD EPYC), summing to 73 s.", "Together these used 44 vCPU-minutes."]}}